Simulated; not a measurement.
{"formula": "Mg2Rh5AlSi2", "space_group": "P4/mbm", "property": "relaxed structure and formation energy", "method": {"name": "r²SCAN", "program": "dft", "known_error": "On alloys and other crystals with few anions or none in our tests, it missed measured formation enthalpies by 0.05 eV per atom and volumes by 1.5% on average. Its competing phases and elements may have used any of our builds. Put on one zero, their energies agreed within 0.13 meV per atom in nine of ten, but about one magnetic run in fifty ended in another state."}, "notes": ["A learned potential took the relaxation's first steps, and DFT finished it. No distortion of lower symmetry was looked for, except any that an order of spins or orbitals brings, so the crystal may be unstable against one.", "The hull is built from a list of measured and predicted phases of these elements, in the same method. Most of those were relaxed by a learned potential and then loosely by DFT, which in a few left the potential's cell as it was.", "In our tests the cohesive energies of 22 transition metals missed by 0.4 eV per atom on average, and a compound carries its elements' errors in proportion.", "The states at the Fermi level are averaged over about 0.1 eV.", "A label such as Rh1 counts that element's sites, in the structure's order.", "The formation energy is relative to hcp Mg, fcc Rh, fcc Al and diamond Si.", "Our list of phases has no other structure of this formula, so none was compared."], "structure": {"cell": {"a": 9.592, "c": 3.153}, "sites": [["Mg", "4g", 0.1711, 0.6711, 0], ["Rh", "2c", 0, 0.5, 0.5], ["Rh", "8j", 0.0729, 0.2024, 0.5], ["Al", "2a", 0, 0, 0], ["Si", "4g", 0.3702, 0.8702, 0]], "relaxed_in": "r²SCAN", "before_relaxation": {"source": "a calculated one from the Alexandria database", "space_group": "P4/mbm", "cell": {"a": 9.671, "c": 3.177}, "sites": [["Mg", "4g", 0.1709, 0.6709, 0], ["Rh", "2c", 0, 0.5, 0.5], ["Rh", "8j", 0.0731, 0.2016, 0.5], ["Al", "2a", 0, 0, 0], ["Si", "4g", 0.3696, 0.8696, 0]]}}, "values": {"formation_energy_eV_per_atom": -0.829, "energy_above_hull_meV_per_atom": 46, "cohesive_energy_eV_per_atom": 5.18, "band_gap_eV": 0.0, "states_at_fermi_level_per_eV_per_atom": 0.24, "unenhanced_sommerfeld_coefficient_mJ_per_K2_per_mol_of_atoms": 0.58, "density_g_per_cm3": 7.4, "volume_Å3_per_atom": 14.51, "magnetic_order": "none", "dimensions_of_bonding": 3, "is_polar": false, "nearest_neighbours_Å": {"Rh–Si": 2.32, "Rh–Al": 2.6, "Mg–Si": 2.7}, "neighbours": {"Mg": "3 Si (1 at 2.70 and 2 at 2.91 Å), 10 Rh (2 at 2.81, 4 at 2.93 and 4 at 3.07 Å) and 2 Mg at 3.15 Å", "Rh1": "4 Si at 2.36 Å, 4 Mg at 2.81 Å and 4 Rh at 2.94 Å", "Rh2": "2 Si at 2.32 Å (86° apart), 2 Al at 2.60 Å, 4 Rh (2 at 2.92, 1 at 2.94 and 1 at 3.05 Å) and 4 Mg (2 at 2.93 and 2 at 3.07 Å)", "Al": "8 Rh at 2.60 Å [cube]", "Si": "6 Rh (4 at 2.32 and 2 at 2.36 Å) and 3 Mg (1 at 2.70 and 2 at 2.91 Å)"}, "shortest_distances_of_other_pairs_Å": {"Al–Al": 3.15, "Si–Si": 3.15, "Mg–Al": 3.56, "Al–Si": 3.76}, "lowest_mixture_of_other_formulas": [{"formula": "MgRh2Si", "space_group": "Fm-3m", "share_of_atoms": 0.667, "formation_energy_eV_per_atom": -0.799, "structure_is_from": "the Materials Project"}, {"formula": "MgRh6Al5", "space_group": "Immm", "share_of_atoms": 0.24, "formation_energy_eV_per_atom": -1.107, "structure_is_from": "Alexandria"}, {"formula": "MgRh6Si4", "space_group": "P-6m2", "share_of_atoms": 0.073, "formation_energy_eV_per_atom": -0.847, "structure_is_from": "Alexandria"}, {"formula": "MgRhSi", "space_group": "Pnma", "share_of_atoms": 0.02, "formation_energy_eV_per_atom": -0.745, "structure_is_from": "OQMD"}], "energy_above_that_mixture_meV_per_atom": 46}, "notes_on_the_results": {"notes": ["No lower state came from starting with parallel spins.", "Its electrons could fill whole bands, but these overlap the next by at least 0.82 eV."]}, "run_times": {"relaxation_and_ground_state": ["The learned potential PET-MAD, first guess at the structure, which DFT may not use (20 atoms): 13 s on 4 vCPUs (AMD EPYC).", "r²SCAN single point, 4 runs (20 atoms): from 17 s (108 k-points, light settings) to 31 s (108 k-points, spin-polarised, light settings) on 4 vCPUs, summing to 96 s.", "r²SCAN single point (20 atoms, 324 k-points): 9 s on 16 vCPUs (AMD EPYC).", "r²SCAN relaxation (20 atoms, 126 k-points, 6 steps): 11 s on 16 vCPUs (AMD EPYC).", "r²SCAN single point with band energies (20 atoms, 144 k-points, bands at 108 k-points): 19 s on 16 vCPUs (AMD EPYC).", "Together these used 18 vCPU-minutes."]}}